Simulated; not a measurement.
{"formula": "NaAu(IO3)4", "space_group": "P1", "property": "point defect", "of": {"defect": "Mn on Na's site"}, "method": {"name": "r²SCAN supercell at one k-point, searched from several starting structures in PBEsol, corrected for its size, and set against HSE06's band edges", "program": "VASP 6.6.1, with our DFT code for the band edges and the permittivity, and pydefect 0.10.1 for the correction", "known_error": "Twenty-nine levels of Ti to Cu, nearly all in tetrahedral semiconductors, were 0.2 eV from measured ones on average, but both in gaps of over 3.5 eV were 0.8 too high; formation energies were 0.5 eV off for Schottky and Frenkel pairs, nearly all in halides, and a like calculation of neutral oxygen vacancies was 0.8 eV off."}, "notes": ["Charges from +4 to −2 were calculated, in a supercell of 72 atoms whose images lie 10.4 Å apart. There, at one mean-value k-point, away from Γ, VASP relaxed 43 defect structures with PBEsol, and then, with r²SCAN, the best at each charge that the defect held. A relaxation stops, often at its first step in the second functional, once it is predicted to gain under 4 meV more in the first or 8 meV in the second, and that gain is counted. One that runs out of steps may have up to 50 meV left. The size correction (after Kumagai and Oba) uses a static permittivity of 7.1 to 10.3 by axis.", "Only the nearest neighbours are listed, so longer bonds may be left out.", "The remaining notes are on the crystal's structure and ground state.", "A real form can lie above another if it is made at high pressure or temperature. DFT can also misrank two forms, as r²SCAN puts rutile above anatase, and hcp Co above bcc.", "In our tests on compounds of Rh, Ir, Pd, Pt or Au with oxygen or a halogen, the gap in r²SCAN was typically 30 to 50% narrower than HSE06's, which may itself be too wide."], "caution": "Some of these results are doubtful; see the notes after them.", "values": {"stable_charges": null, "transition_levels": null, "formation_energy_with_fermi_level_at_valence_band_top_eV": null, "formation_energy_with_fermi_level_in_mid_gap_eV": null}, "structure": {"cell": {"a": 5.56, "b": 7.022, "c": 8.223, "alpha": 106.17, "beta": 95.71, "gamma": 110.17}, "sites": [["Na", "1a", -0.0083, -0.007, 0.0094], ["Au", "1a", 0.2297, 0.0044, 0.464], ["I", "1a", 0.3263, 0.6311, 0.1607], ["I", "1a", 0.331, 0.7065, 0.6967], ["I", "1a", 0.6397, 0.3518, 0.8476], ["I", "1a", 0.708, 0.3058, 0.3309], ["O", "1a", 0.0369, 0.382, 0.0881], ["O", "1a", 0.089, 0.7833, 0.5749], ["O", "1a", 0.1112, 0.7863, 0.2296], ["O", "1a", 0.1803, 0.7228, 0.8811], ["O", "1a", 0.3134, 0.233, 0.691], ["O", "1a", 0.3508, 0.2209, 0.3452], ["O", "1a", 0.4657, 0.6452, 0.3725], ["O", "1a", 0.4893, 0.3127, 0.0283], ["O", "1a", 0.6051, 0.9645, 0.7715], ["O", "1a", 0.6492, 0.6214, 0.8821], ["O", "1a", 0.7081, 0.046, 0.221], ["O", "1a", 0.8456, 0.3395, 0.5509]], "relaxed_in": "r²SCAN", "starting_structure": "a measured one from the Crystallography Open Database"}, "ground_state": {"method": "r²SCAN", "program": "our DFT code", "energy_above_hull_meV_per_atom": 7, "magnetic_order": "none"}, "notes_on_the_results": {"notes": ["The band edges are HSE06's, by our DFT code, 3.6 eV apart. Aligned by the mean electrostatic potential, HSE06's valence-band top lies 0.65 eV below r²SCAN's, and its conduction-band bottom 0.41 eV above r²SCAN's, whose gap is 2.53 eV with the supercell's settings. These values leave out spin–orbit coupling, which hardly changes the ground state's gap. Unless it is said below, a deep level stays put while those edges move, so its depth changes by that edge's shift.", "The defect's levels aren't settled, since at a charge of +4 and −2 the whole cell rearranged. Started from the same rearrangement, the perfect supercell gains nothing that matters in PBEsol, so the rearrangement is the defect's own, and reaches too far for this cell.", "The study goes on without counting those runs of the defect, so none of the numbers below is settled. That leaves no calculated state at a charge of +4, though one there may be stable. It may lie far lower, so any formation energy below may be far too high, and any charge beyond those that were calculated is a guess. As the Fermi level rises through the gap, the defect's charge goes from +3 to +2, then +1, then 0, then −2. (+3/+2) lies 0.56 eV above the valence-band top and 3.04 eV below the conduction-band bottom. (+2/+1) lies 1.39 eV above the valence-band top and 2.21 eV below the conduction-band bottom. (+1/0) lies 3.06 eV above the valence-band top and 0.54 eV below the conduction-band bottom. (0/−2) lies 3.24 eV above the valence-band top and 0.36 eV below the conduction-band bottom. It takes more than one electron at once (negative U), and there the charge −1 lies 0.97 eV higher.", "At a charge of +3, with three unpaired electrons and 93% of the atoms' spin on one Mn, it has 5 O at 1.77 to 2.10 Å, where Na had 8 O at 2.49 to 2.90 Å (of which 3 O are now 3.33 to 3.94 Å away), and lies 1.0 Å off the site, and 2 O atoms have moved 0.8 to 1.0 Å towards the defect's site. At a charge of +2, with four unpaired electrons and 94% of the atoms' spin on one Mn, it has 5 O at 1.92 to 2.10 Å, where Na had 8 O at 2.49 to 2.90 Å (of which 3 O are now 3.11 to 3.73 Å away), and lies 0.7 Å off the site, and 2 O atoms have moved 0.8 to 0.9 Å towards the defect's site. At a charge of +1, with five unpaired electrons and 97% of the atoms' spin on one Mn, it has 5 O at 2.14 to 2.56 Å, where Na had 8 O at 2.49 to 2.90 Å (of which 4 O are now 3.23 to 3.79 Å away), and lies 1.1 Å off the site. At a charge of 0, with four unpaired electrons and 85% of the atoms' spin on one Mn, it has 5 O at 2.06 to 2.20 Å, where Na had 8 O at 2.49 to 2.90 Å (of which 4 O are now 3.35 to 4.11 Å away), and lies 1.4 Å off the site. At a charge of −2, with two unpaired electrons and 50% of the atoms' spin on one Mn, it has 5 O at 1.71 to 1.99 Å, where Na had 8 O at 2.49 to 2.90 Å (of which 4 O are now 3.57 to 4.27 Å away), and lies 1.5 Å off the site, and 2 O atoms have moved 1.1 to 1.2 Å off their sites.", "Formation energy, not settled: 2.50 eV with the Fermi level in mid-gap (−1.24 eV at the valence-band top and 3.04 eV at the conduction-band bottom), with chemical potentials, counted from the elements at 0 K, of −6.20 eV for Mn and −3.90 eV for Na, in equilibrium with solid Au₂O₃ from the Materials Project, solid NaIO₃ from the Materials Project and solid NaMnIO₆ from the Materials Project. By these energies the crystal can't form from I₂ and O₂ at 1000 K and 1 bar (−1.06 eV for I and −1.10 eV for O), so the growth that needs the least of those gases is taken, whether or not it is the best. Where the energy is below zero, the defect would form until it had moved the Fermi level.", "At a charge of +2 the defect can capture an electron from the conduction-band bottom, which frees 2.21 eV. Its luminescence isn't settled, since its levels aren't, so these numbers are only for information. The atoms then rearrange, by 18.7 amu^½ Å in mass-weighted distance, and give 0.87 eV to phonons, so the emission peaks at 1.34 eV. Of that relaxation, 0.19 eV is the correction for the cell's size, mostly for the ions' polarisation beyond it. The motion and its forces are only those within the cell. An atom moves by 1.5 Å or more, so that distance is too long if a like site lies nearer. By the forces that set off that motion, the phonons' mean energy is 52 meV, and so the Huang–Rhys factor is 17. That makes the band 0.50 eV wide at half its height in the cold, and 0.57 eV at 300 K. The two states' parabolas cross 0.51 eV up, which is the classical barrier to capture without light. Any error in HSE06's gap passes into these energies.", "At a charge of +4, +3, +2, +1, 0 and −2 at least one starting structure didn't settle, or rearranged the whole cell, and is left out. Where Mn has a partly filled d or f shell, its levels are less sure, since r²SCAN misplaces such a shell.", "These further numbers aren't settled. States at a charge of +4 and −2 aren't counted, since the whole cell rearranged. If they are counted, then by r²SCAN's own states, at +4, +3, +2, +1, 0, −1 and −2, (+4/+3) lies 0.32 eV above the valence-band top, and the uncounted state at a charge of −2 misses being stable by 1.58 eV.", "The remaining notes are on the crystal's structure and ground state.", "The crystal lies 7 meV per atom above another structure of this formula, a measured one (COD 4336341) in space group P2_1/c."]}, "run_times": {"this_property": ["Our DFT code, r²SCAN single point (18 atoms, 48 k-points): 43 s on 4 vCPUs (Intel Xeon).", "Our DFT code, HSE06 single point with band energies (18 atoms, 48 k-points, bands at 5 k-points): 3.5 min on 16 vCPUs (AMD EPYC).", "Our DFT code, r²SCAN single point with band energies (18 atoms, 72 k-points, bands at 4 k-points): 12 s on 16 vCPUs (AMD EPYC).", "Our DFT code, r²SCAN DFPT Γ-point phonons, permittivity and Born charges with their ground state (18 atoms, 60 k-points, further k-points of its own for the field's response): 1.8 min on 16 vCPUs (AMD EPYC).", "pydefect, finite-size charge corrections, 45 runs: 2 to 4 s each on 4 vCPUs, summing to 1.8 min.", "Its runs, timed or not, include those on the perfect crystal, and any on an element, but not those behind its hull of competing phases."]}}